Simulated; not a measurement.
{"formula": "Te", "space_group": "P3_121", "property": "point defect", "of": {"defect": "Se on Te's site"}, "method": {"name": "r²SCAN+rVV10 supercell at one k-point, searched from several starting structures in PBEsol, corrected for its size, and set against HSE06's band edges, with the energies of the states that are stable or nearly so from a larger supercell of 117 atoms", "program": "VASP 6.6.1, with our DFT code for the band edges and the permittivity, and pydefect 0.10.1 for the correction", "known_error": "This sort of defect wasn't checked systematically, but donors' levels deeper than 0.1 eV were 0.4 eV from measured ones on average, and anion vacancies' 0.6 eV; formation energies were 0.5 eV off for Schottky and Frenkel pairs, nearly all in halides, and a like calculation of neutral oxygen vacancies was 0.8 eV off; those tests had no larger supercell."}, "notes": ["The remaining notes are on the crystal's structure and ground state.", "The ground state's two gaps alone don't show whether spin–orbit coupling has inverted the bands.", "With spin–orbit coupling a gap in r²SCAN+rVV10 is usually too narrow, unless the bands are inverted, so it needn't be nearer the real one than the gap without."], "caution": "Some of these results are doubtful; see the notes after them.", "structure": {"cell": {"a": 4.466, "c": 5.949}, "sites": [["Te", "3a", 0.2649, 0, "1/3"]], "relaxed_in": "r²SCAN+rVV10", "starting_structure": "a measured one from the Crystallography Open Database"}, "values": {"host_band_gap_eV": 0.6, "stable_charges": [0], "transition_levels": [], "formation_energy_with_fermi_level_at_valence_band_top_eV": {"0": 0.04, "-1": 1.02}, "formation_energy_with_fermi_level_in_mid_gap_eV": 0.04, "growth_for_these_energies": {"favours_the_defect": "most", "chemical_potentials_from_elements_at_0_K_eV": {"Se": -0.05, "Te": 0.0}, "in_equilibrium_with": ["solid Te₂Se from our own calculations"]}}, "ground_state": {"method": "r²SCAN+rVV10", "program": "our DFT code", "energy_above_hull_meV_per_atom": 0, "magnetic_order": "none"}, "notes_on_the_results": {"notes": ["Charges from +2 to −2 were calculated, in a supercell of 54 atoms whose images lie 13.4 Å apart. There, at one mean-value k-point, away from Γ, VASP relaxed 17 defect structures with PBEsol, and then, with r²SCAN+rVV10, the best at each charge that the defect held. A relaxation stops, often at its first step in the second functional, once it is predicted to gain under 4 meV more in the first or 8 meV in the second, and that gain is counted. One that runs out of steps may have up to 50 meV left. The size correction (after Kumagai and Oba) uses a static permittivity of 38 to 54 by axis. Across a direct gap of only 0.34 eV that permittivity may be too large, and so the correction too small.", "Aligned by the mean electrostatic potential, HSE06's valence-band top lies 0.18 eV below r²SCAN+rVV10's, and its conduction-band bottom 0.15 eV above r²SCAN+rVV10's, whose gap is 0.28 eV with the supercell's settings. These values leave out spin–orbit coupling, which narrows the ground state's gap by 0.18 eV. Unless it is said below, a deep level stays put while those edges move, so its depth changes by that edge's shift.", "With r²SCAN+rVV10, VASP also relaxed the states that are stable or nearly so in a larger supercell, of 117 atoms whose images lie 17.2 Å apart, and corrected them likewise. That changed their energies by −0.04 eV at 0. The results include those changes, while the structures and any other state's energy are the first cell's. Counting from the valence-band top, the first cell alone gave no level in the gap.", "The defect is neutral at every Fermi level, with no level in the gap. No negative state was found to be stable in the gap (though the crossing (0/−1) lies only 0.38 eV inside the conduction band).", "At a charge of 0, it has 2 Te at 2.60 to 2.66 Å, where Te had 2 Te at 2.85 Å.", "At a charge of −1, where it isn't stable, the last carriers may be the band's own, which only so small a cell holds near the defect. Only the nearest neighbours are listed, so longer bonds may be left out.", "The remaining notes are on the crystal's structure and ground state.", "Learned potentials relaxed some other structures of this formula and put them higher, and DFT didn't calculate them, so one may still be lower.", "In r²SCAN+rVV10, a gap as narrow as this crystal's is often half the real one, or less."]}, "run_times": {"this_property": ["Our DFT code, r²SCAN single point, 2 runs (3 atoms): 4 s (100 k-points) and 4 s (525 k-points) on 4 vCPUs.", "Our DFT code, r²SCAN single point with band energies, 5 runs (3 atoms): from 6 s (288 k-points, bands at 14 k-points) to 12 s (288 k-points, bands at 132 k-points) on 4 vCPUs, summing to 43 s.", "Our DFT code, HSE06 single point with band energies (3 atoms, 144 k-points, bands at 3 k-points): 27 s on 16 vCPUs (AMD EPYC).", "Our DFT code, r²SCAN DFPT Γ-point phonons, permittivity and Born charges with their ground state (3 atoms, 525 k-points, 972-point k-mesh for the density and further k-points of its own for the field's response): 2.9 min on 4 vCPUs (Intel Xeon Platinum 8259CL).", "pydefect, finite-size charge corrections, 17 runs: 2 to 3 s each on 4 vCPUs (AMD EPYC), summing to 35 s.", "Its runs, timed or not, include those on the perfect crystal, and any on an element, but not those behind its hull of competing phases."]}}